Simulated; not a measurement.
{"series": "HfO2 with 2n Gd on cation sites and n anion vacancies, in a cell of 32 formula units, as a (001) film at +2% strain", "what_changes": "the number n", "about": "These values are gathered from the members' own records, and the series may have further members that aren't given here. A pair of members is compared in the methods that have both. The methods disagree on it if two put it in opposite orders, each by more than any stated margin, and it's otherwise too close to tell if one is within that margin. Signs are counted likewise. A percentage is null where the mean size is within the margin. Agreement between methods doesn't show that they're right.", "quantities": [{"quantity": "the monoclinic (P2₁/c) phase's energy over that of the polar phase in the film's named orientation, in meV per formula unit", "methods_and_checks": ["DFT, from structures that the learned potential PET-MAD proposed. Each semilocal functional has its own relaxations, and any other method is a single point on those of r²SCAN+rVV10. A film is a bulk cell, strained from its own composition's stress-free polar phase. This phase takes its lowest orientation on that plane in r²SCAN+rVV10, while the polar one that it's set against isn't turned. The other methods mostly keep that orientation, which needn't be their lowest. The nearest checks against measurements follow, for r²SCAN+rVV10. The tetragonal phase's energy over the monoclinic's at 0 K, against the heats of that change in hot HfO2 and ZrO2: 28% too high on 2 values (mark 30%); the change is 98% off. This missed our marks. Whether the dopants with which one lab found a high remanent polarisation (Y, La, Sr, Ba, Nd, Sm and Er) favour polar over monoclinic HfO2, at 6.25%, more than those with a low one (Al, Ga, In, Mg, Co and Ni): 42 of 42 pairs go the right way. This met our marks. The order within either group wasn't tested. Which way HfO2's phases move with more Y, Sr, Ba, Mg or Ce, against experiment: 5 of 6 go the right way. This met our marks. The wrong one is Mg's."], "members": [{"member": "n = 0 (Hf32O64)", "r²SCAN+rVV10": -77.5, "r²SCAN": -95.2, "PBEsol": -92.9, "LDA": -82.9, "HSE06": -94.9, "RPA@r²SCAN": -79.7}, {"member": "n = 1 (Hf30Gd2O63)", "r²SCAN+rVV10": -62.1, "r²SCAN": -80.3, "PBEsol": -78.8, "LDA": -67.6, "HSE06": -82.1}, {"member": "n = 2 (Hf28Gd4O62)", "note": "The polar phase isn't kept in r²SCAN.", "PBEsol": -59.2, "LDA": -49.2, "HSE06": -59.7}]}, {"quantity": "the tetragonal (P4₂/nmc) phase's energy over that of the polar phase in the film's named orientation, in meV per formula unit", "methods_and_checks": ["DFT, from structures that the learned potential PET-MAD proposed. Each semilocal functional has its own relaxations, and any other method is a single point on those of r²SCAN+rVV10. A film is a bulk cell, strained from its own composition's stress-free polar phase. This phase takes its lowest orientation on that plane in r²SCAN+rVV10, while the polar one that it's set against isn't turned. The other methods mostly keep that orientation, which needn't be their lowest. The nearest checks against measurements follow, for r²SCAN+rVV10. The tetragonal phase's energy over the monoclinic's at 0 K, against the heats of that change in hot HfO2 and ZrO2: 28% too high on 2 values (mark 30%); the change is 98% off. This missed our marks. Whether the dopants with which one lab found a high remanent polarisation (Y, La, Sr, Ba, Nd, Sm and Er) favour polar over monoclinic HfO2, at 6.25%, more than those with a low one (Al, Ga, In, Mg, Co and Ni): 42 of 42 pairs go the right way. This met our marks. The order within either group wasn't tested. Which way HfO2's phases move with more Y, Sr, Ba, Mg or Ce, against experiment: 5 of 6 go the right way. This met our marks. The wrong one is Mg's."], "members": [{"member": "n = 0 (Hf32O64)", "note": "No value, as the tetragonal phase distorted past our own limits for counting it as that phase."}, {"member": "n = 1 (Hf30Gd2O63)", "note": "Its own record lists a doubt. The cell that is listed as tetragonal is so only on average. It has distorted with the cell's own period, and only 11% of the Hf and Zr that could have eight bonds keep them. An undistorted tetragonal phase would lie higher.", "r²SCAN+rVV10": 18.1, "r²SCAN": 6.2, "PBEsol": 10.5, "LDA": 21.4, "HSE06": 4.6}, {"member": "n = 2 (Hf28Gd4O62)", "note": "The polar phase isn't kept in r²SCAN. Its own record lists a doubt. The cell that is listed as tetragonal is so only on average. It has distorted with the cell's own period, and only 5% of the Hf and Zr that could have eight bonds keep them. An undistorted tetragonal phase would lie higher.", "PBEsol": -5.1, "LDA": -5.0, "HSE06": -4.8}]}, {"quantity": "the best-oriented polar phase's energy over that of the polar phase in the film's named orientation, in meV per formula unit", "methods_and_checks": ["DFT, from structures that the learned potential PET-MAD proposed. Each semilocal functional has its own relaxations, and any other method is a single point on those of r²SCAN+rVV10. A film is a bulk cell, strained from its own composition's stress-free polar phase. This phase takes its lowest orientation on that plane in r²SCAN+rVV10, while the polar one that it's set against isn't turned. The other methods mostly keep that orientation, which needn't be their lowest. The nearest checks against measurements follow, for r²SCAN+rVV10. The tetragonal phase's energy over the monoclinic's at 0 K, against the heats of that change in hot HfO2 and ZrO2: 28% too high on 2 values (mark 30%); the change is 98% off. This missed our marks. Whether the dopants with which one lab found a high remanent polarisation (Y, La, Sr, Ba, Nd, Sm and Er) favour polar over monoclinic HfO2, at 6.25%, more than those with a low one (Al, Ga, In, Mg, Co and Ni): 42 of 42 pairs go the right way. This met our marks. The order within either group wasn't tested. Which way HfO2's phases move with more Y, Sr, Ba, Mg or Ce, against experiment: 5 of 6 go the right way. This met our marks. The wrong one is Mg's."], "members": [{"member": "n = 0 (Hf32O64)", "r²SCAN+rVV10": -13.2, "r²SCAN": -13.3, "PBEsol": -11.8, "LDA": -11.4, "HSE06": -10.2, "RPA@r²SCAN": -13.4}, {"member": "n = 1 (Hf30Gd2O63)", "r²SCAN+rVV10": -15.5, "r²SCAN": -15.5, "PBEsol": -14.3, "LDA": -14.3, "HSE06": -11.9}, {"member": "n = 2 (Hf28Gd4O62)", "note": "The polar phase isn't kept in r²SCAN.", "r²SCAN+rVV10": -17.1, "PBEsol": -15.8, "LDA": -16.4, "HSE06": -11.8}], "agreement": {"margin": 2.0, "all methods": {"on_each_member's_sign": {"agree": 3, "disagree": 0}, "on_each_pair's_order": {"agree": 0, "disagree": 0, "too_close_to_tell": 3}}, "PBEsol against r²SCAN+rVV10": {"on_each_member's_sign": {"agree": 3, "disagree": 0}, "on_each_pair's_order": {"agree": 2, "disagree": 0, "too_close_to_tell": 1}, "mean_difference": 1.3, "mean_absolute_difference_as_percent_of_the_mean_size": 8.5, "mean_absolute_difference_in_changes_between_members_as_percent_of_their_mean_size": 5.1}, "LDA against r²SCAN+rVV10": {"on_each_member's_sign": {"agree": 3, "disagree": 0}, "on_each_pair's_order": {"agree": 2, "disagree": 0, "too_close_to_tell": 1}, "mean_difference": 1.23, "mean_absolute_difference_as_percent_of_the_mean_size": 8.1, "mean_absolute_difference_in_changes_between_members_as_percent_of_their_mean_size": 28.2}, "HSE06 against r²SCAN+rVV10": {"on_each_member's_sign": {"agree": 3, "disagree": 0}, "on_each_pair's_order": {"agree": 0, "disagree": 0, "too_close_to_tell": 3}, "mean_difference": 3.97, "mean_absolute_difference_as_percent_of_the_mean_size": 26.0, "mean_absolute_difference_in_changes_between_members_as_percent_of_their_mean_size": 59.0}, "r²SCAN against r²SCAN+rVV10": {"on_each_member's_sign": {"agree": 2, "disagree": 0}, "on_each_pair's_order": {"agree": 1, "disagree": 0}, "mean_difference": -0.05, "mean_absolute_difference_as_percent_of_the_mean_size": 0.3, "mean_absolute_difference_in_changes_between_members_as_percent_of_their_mean_size": 4.3}}}, {"quantity": "the polar phase's gap, in eV", "methods_and_checks": ["DFT, from structures that the learned potential PET-MAD proposed. Each semilocal functional has its own relaxations, and any other method is a single point on those of r²SCAN+rVV10. A film is a bulk cell, strained from its own composition's stress-free polar phase. The gap counts a defect's level. The nearest checks against measurements follow. The HSE06 gap, against a film of Hf0.5Zr0.5O2: 6% too high on 1 value (mark 10%). This met our marks."], "members": [{"member": "n = 0 (Hf32O64)", "r²SCAN+rVV10": 4.97, "r²SCAN": 5.01, "PBEsol": 4.39, "LDA": 4.36, "HSE06": 6.14, "G₀W₀@r²SCAN": 6.44}, {"member": "n = 1 (Hf30Gd2O63)", "r²SCAN+rVV10": 3.81, "r²SCAN": 3.91, "PBEsol": 3.41, "LDA": 3.36, "HSE06": 4.92}, {"member": "n = 2 (Hf28Gd4O62)", "note": "The polar phase isn't kept in r²SCAN.", "r²SCAN+rVV10": 4.22, "PBEsol": 3.79, "LDA": 3.73, "HSE06": 5.36}], "agreement": {"margin": 0.03, "all methods": {"on_each_member's_sign": {"agree": 3, "disagree": 0}, "on_each_pair's_order": {"agree": 3, "disagree": 0}}, "PBEsol against r²SCAN+rVV10": {"on_each_member's_sign": {"agree": 3, "disagree": 0}, "on_each_pair's_order": {"agree": 3, "disagree": 0}, "mean_difference": -0.47, "mean_absolute_difference_as_percent_of_the_mean_size": 10.8, "mean_absolute_difference_in_changes_between_members_as_percent_of_their_mean_size": 15.5}, "LDA against r²SCAN+rVV10": {"on_each_member's_sign": {"agree": 3, "disagree": 0}, "on_each_pair's_order": {"agree": 3, "disagree": 0}, "mean_difference": -0.517, "mean_absolute_difference_as_percent_of_the_mean_size": 11.9, "mean_absolute_difference_in_changes_between_members_as_percent_of_their_mean_size": 13.8}, "HSE06 against r²SCAN+rVV10": {"on_each_member's_sign": {"agree": 3, "disagree": 0}, "on_each_pair's_order": {"agree": 3, "disagree": 0}, "mean_difference": 1.14, "mean_absolute_difference_as_percent_of_the_mean_size": 26.3, "mean_absolute_difference_in_changes_between_members_as_percent_of_their_mean_size": 5.2}, "r²SCAN against r²SCAN+rVV10": {"on_each_member's_sign": {"agree": 2, "disagree": 0}, "on_each_pair's_order": {"agree": 1, "disagree": 0}, "mean_difference": 0.07, "mean_absolute_difference_as_percent_of_the_mean_size": 1.6, "mean_absolute_difference_in_changes_between_members_as_percent_of_their_mean_size": 5.2}}}, {"quantity": "the barrier to uniform reversal by the tetragonal structure, in meV per formula unit", "methods_and_checks": ["DFT, from structures that the learned potential PET-MAD proposed. Each semilocal functional has its own relaxations, and any other method is a single point on those of r²SCAN+rVV10. A film is a bulk cell, strained from its own composition's stress-free polar phase. A barrier is its top over the starting state, so it leaves out the larger climb from any lower structure on the way. Barriers have no measured values. The nearest checks against measurements follow, for r²SCAN+rVV10. The steepest slope of a uniform reversal's energy against its polarisation, on the route where it's least, against the coercive fields along c of (111) HfO2 films with Ce, Y or Zr: 7.7 times as large on 5 values (mark 50%). This missed our marks. Films switch by nuclei and moving walls."], "members": [{"member": "n = 0 (Hf32O64)", "r²SCAN+rVV10": 84.6, "r²SCAN": 82.1, "PBEsol": 81.0, "LDA": 84.7, "HSE06": 83.1, "RPA@r²SCAN": 90.3}, {"member": "n = 1 (Hf30Gd2O63)", "note": "Its own record lists a doubt. In r²SCAN the band by the tetragonal structure falls into another phase, and has its top between two forms of that, so its top (46.5 meV per formula unit) isn't counted as this route's barrier.", "r²SCAN+rVV10": 57.1, "PBEsol": 49.6, "LDA": 60.1, "HSE06": 48.6}, {"member": "n = 2 (Hf28Gd4O62)", "note": "No value, as the reversed state relaxed to a structure nearer to the tetragonal phase."}], "agreement": {"margin": 2.0, "all methods": {"on_each_member's_sign": {"agree": 2, "disagree": 0}, "on_each_pair's_order": {"agree": 1, "disagree": 0}}, "PBEsol against r²SCAN+rVV10": {"on_each_member's_sign": {"agree": 2, "disagree": 0}, "on_each_pair's_order": {"agree": 1, "disagree": 0}, "mean_difference": -5.55, "mean_absolute_difference_as_percent_of_the_mean_size": 7.8, "mean_absolute_difference_in_changes_between_members_as_percent_of_their_mean_size": 14.2}, "LDA against r²SCAN+rVV10": {"on_each_member's_sign": {"agree": 2, "disagree": 0}, "on_each_pair's_order": {"agree": 1, "disagree": 0}, "mean_difference": 1.55, "mean_absolute_difference_as_percent_of_the_mean_size": 2.2, "mean_absolute_difference_in_changes_between_members_as_percent_of_their_mean_size": 10.5}, "HSE06 against r²SCAN+rVV10": {"on_each_member's_sign": {"agree": 2, "disagree": 0}, "on_each_pair's_order": {"agree": 1, "disagree": 0}, "mean_difference": -5.0, "mean_absolute_difference_as_percent_of_the_mean_size": 7.1, "mean_absolute_difference_in_changes_between_members_as_percent_of_their_mean_size": 25.5}}}, {"quantity": "the barrier to uniform reversal across the cation planes, in meV per formula unit", "methods_and_checks": ["DFT, from structures that the learned potential PET-MAD proposed. Each semilocal functional has its own relaxations, and any other method is a single point on those of r²SCAN+rVV10. A film is a bulk cell, strained from its own composition's stress-free polar phase. A barrier is its top over the starting state, so it leaves out the larger climb from any lower structure on the way. Barriers have no measured values. The nearest checks against measurements follow, for r²SCAN+rVV10. The steepest slope of a uniform reversal's energy against its polarisation, on the route where it's least, against the coercive fields along c of (111) HfO2 films with Ce, Y or Zr: 7.7 times as large on 5 values (mark 50%). This missed our marks. Films switch by nuclei and moving walls."], "members": [{"member": "n = 0 (Hf32O64)", "r²SCAN+rVV10": 169.7, "r²SCAN": 190.6, "PBEsol": 171.2, "LDA": 158.1, "HSE06": 208.5, "RPA@r²SCAN": 174.3}, {"member": "n = 1 (Hf30Gd2O63)", "r²SCAN+rVV10": 164.9, "r²SCAN": 182.9, "PBEsol": 165.2, "LDA": 155.0, "HSE06": 198.7}, {"member": "n = 2 (Hf28Gd4O62)", "note": "The polar phase isn't kept in r²SCAN.", "r²SCAN+rVV10": 183.3, "PBEsol": 179.7, "LDA": 174.1, "HSE06": 209.3}], "agreement": {"margin": 2.0, "all methods": {"on_each_member's_sign": {"agree": 3, "disagree": 0}, "on_each_pair's_order": {"agree": 2, "disagree": 0, "too_close_to_tell": 1}}, "PBEsol against r²SCAN+rVV10": {"on_each_member's_sign": {"agree": 3, "disagree": 0}, "on_each_pair's_order": {"agree": 3, "disagree": 0}, "mean_difference": -0.6, "mean_absolute_difference_as_percent_of_the_mean_size": 1.0, "mean_absolute_difference_in_changes_between_members_as_percent_of_their_mean_size": 27.7}, "LDA against r²SCAN+rVV10": {"on_each_member's_sign": {"agree": 3, "disagree": 0}, "on_each_pair's_order": {"agree": 3, "disagree": 0}, "mean_difference": -10.2, "mean_absolute_difference_as_percent_of_the_mean_size": 5.9, "mean_absolute_difference_in_changes_between_members_as_percent_of_their_mean_size": 13.0}, "HSE06 against r²SCAN+rVV10": {"on_each_member's_sign": {"agree": 3, "disagree": 0}, "on_each_pair's_order": {"agree": 2, "disagree": 0, "too_close_to_tell": 1}, "mean_difference": 32.9, "mean_absolute_difference_as_percent_of_the_mean_size": 19.0, "mean_absolute_difference_in_changes_between_members_as_percent_of_their_mean_size": 69.6}, "r²SCAN against r²SCAN+rVV10": {"on_each_member's_sign": {"agree": 2, "disagree": 0}, "on_each_pair's_order": {"agree": 1, "disagree": 0}, "mean_difference": 19.5, "mean_absolute_difference_as_percent_of_the_mean_size": 11.6, "mean_absolute_difference_in_changes_between_members_as_percent_of_their_mean_size": 60.4}}}, {"quantity": "the barrier on the lowest free path found, in meV per formula unit", "methods_and_checks": ["DFT, from structures that the learned potential PET-MAD proposed. Each semilocal functional has its own relaxations, and any other method is a single point on those of r²SCAN+rVV10. A film is a bulk cell, strained from its own composition's stress-free polar phase. A barrier is its top over the starting state, so it leaves out the larger climb from any lower structure on the way. On a free path the rows of atoms needn't reverse in step, so its barrier depends on the cell's size. The main method is r²SCAN+rVV10. The other methods have only the saddle that is highest in the main one. Barriers have no measured values. The nearest checks against measurements follow, for r²SCAN+rVV10. The steepest slope of a uniform reversal's energy against its polarisation, on the route where it's least, against the coercive fields along c of (111) HfO2 films with Ce, Y or Zr: 7.7 times as large on 5 values (mark 50%). This missed our marks. Films switch by nuclei and moving walls."], "members": [{"member": "n = 0 (Hf32O64)", "note": "Its rows are in step at its top. Its own record lists a doubt. In PET-MAD the free path passes through a structure 68 meV per formula unit below both polar states. The barrier that is given counts from the start, and the climb out of that structure is larger. On the free path HSE06 has only a point at the r²SCAN+rVV10 top, and is much lower there. Its own top may lie elsewhere on that path and be higher.", "r²SCAN+rVV10": 30.8, "r²SCAN": 17.7, "PBEsol": 26.7, "LDA": 43.5, "HSE06": 16.4}, {"member": "n = 1 (Hf30Gd2O63)", "note": "Its rows are in step at its top. Its own record lists a doubt. In r²SCAN no saddle was found near the free path's top, so it has no value there. In PET-MAD the free path passes through a structure 78 meV per formula unit below both polar states. The barrier that is given counts from the start, and the climb out of that structure is larger. The structure found as the free path's top lies no higher than an end of its path in HSE06 (8.6 meV per formula unit), so it's no top there, and isn't given as a barrier.", "r²SCAN+rVV10": 12.1, "PBEsol": 10.8, "LDA": 15.3}, {"member": "n = 2 (Hf28Gd4O62)", "note": "The polar phase isn't kept in r²SCAN. Not every route had a reversed state to search towards.", "r²SCAN+rVV10": 36.7, "PBEsol": 34.7, "LDA": 36.7, "HSE06": 34.8}], "agreement": {"margin": 2.0, "all methods": {"on_each_member's_sign": {"agree": 3, "disagree": 0}, "on_each_pair's_order": {"agree": 2, "disagree": 1}}, "PBEsol against r²SCAN+rVV10": {"on_each_member's_sign": {"agree": 3, "disagree": 0}, "on_each_pair's_order": {"agree": 3, "disagree": 0}, "mean_difference": -2.47, "mean_absolute_difference_as_percent_of_the_mean_size": 9.3, "mean_absolute_difference_in_changes_between_members_as_percent_of_their_mean_size": 11.4}, "LDA against r²SCAN+rVV10": {"on_each_member's_sign": {"agree": 3, "disagree": 0}, "on_each_pair's_order": {"agree": 2, "disagree": 1}, "mean_difference": 5.3, "mean_absolute_difference_as_percent_of_the_mean_size": 20.0, "mean_absolute_difference_in_changes_between_members_as_percent_of_their_mean_size": 51.6}, "HSE06 against r²SCAN+rVV10": {"on_each_member's_sign": {"agree": 2, "disagree": 0}, "on_each_pair's_order": {"agree": 1, "disagree": 0}, "mean_difference": -8.15, "mean_absolute_difference_as_percent_of_the_mean_size": 24.1, "mean_absolute_difference_in_changes_between_members_as_percent_of_their_mean_size": 211.9}}}, {"quantity": "the polarisation that reverses by the tetragonal structure, in μC/cm²", "methods_and_checks": ["DFT, from structures that the learned potential PET-MAD proposed. Each semilocal functional has its own relaxations, and any other method is a single point on those of r²SCAN+rVV10. A film is a bulk cell, strained from its own composition's stress-free polar phase. The nearest checks against measurements follow, for r²SCAN+rVV10. The polarisation by the tetragonal route, against spontaneous ones inferred from Y-doped HfO2 films: 12% off on 3 values (mark 20%). This met our marks. That polarisation, against √3 times the remanent one of (111) HfO2 films with Ce, Y or Zr: 2.1 times as large on 5 values (mark 20%); the changes are 46% off; 2 of 2 go the right way. This missed our marks. A remanent value counts only the part of a film that is polar and switches."], "members": [{"member": "n = 0 (Hf32O64)", "r²SCAN+rVV10": 46.4, "r²SCAN": 43.9, "PBEsol": 47.1, "LDA": 50.6}, {"member": "n = 1 (Hf30Gd2O63)", "r²SCAN+rVV10": 42.2, "r²SCAN": 39.2, "PBEsol": 42.6, "LDA": 46.1}, {"member": "n = 2 (Hf28Gd4O62)", "note": "No value, as the reversed state relaxed to a structure nearer to the tetragonal phase."}], "agreement": {"margin": 0.3, "all methods": {"on_each_member's_sign": {"agree": 2, "disagree": 0}, "on_each_pair's_order": {"agree": 1, "disagree": 0}}, "r²SCAN against r²SCAN+rVV10": {"on_each_member's_sign": {"agree": 2, "disagree": 0}, "on_each_pair's_order": {"agree": 1, "disagree": 0}, "mean_difference": -2.75, "mean_absolute_difference_as_percent_of_the_mean_size": 6.2, "mean_absolute_difference_in_changes_between_members_as_percent_of_their_mean_size": 11.9}, "PBEsol against r²SCAN+rVV10": {"on_each_member's_sign": {"agree": 2, "disagree": 0}, "on_each_pair's_order": {"agree": 1, "disagree": 0}, "mean_difference": 0.55, "mean_absolute_difference_as_percent_of_the_mean_size": 1.2, "mean_absolute_difference_in_changes_between_members_as_percent_of_their_mean_size": 7.1}, "LDA against r²SCAN+rVV10": {"on_each_member's_sign": {"agree": 2, "disagree": 0}, "on_each_pair's_order": {"agree": 1, "disagree": 0}, "mean_difference": 4.05, "mean_absolute_difference_as_percent_of_the_mean_size": 9.1, "mean_absolute_difference_in_changes_between_members_as_percent_of_their_mean_size": 7.1}}}, {"quantity": "the polarisation that reverses across the cation planes, in μC/cm²", "methods_and_checks": ["DFT, from structures that the learned potential PET-MAD proposed. Each semilocal functional has its own relaxations, and any other method is a single point on those of r²SCAN+rVV10. A film is a bulk cell, strained from its own composition's stress-free polar phase. The nearest checks against measurements follow, for r²SCAN+rVV10. The polarisation by the tetragonal route, against spontaneous ones inferred from Y-doped HfO2 films: 12% off on 3 values (mark 20%). This met our marks. That polarisation, against √3 times the remanent one of (111) HfO2 films with Ce, Y or Zr: 2.1 times as large on 5 values (mark 20%); the changes are 46% off; 2 of 2 go the right way. This missed our marks. A remanent value counts only the part of a film that is polar and switches."], "members": [{"member": "n = 0 (Hf32O64)", "r²SCAN+rVV10": 70.9, "r²SCAN": 72.8, "PBEsol": 70.3, "LDA": 68.8}, {"member": "n = 1 (Hf30Gd2O63)", "r²SCAN+rVV10": 69.5, "r²SCAN": 72.0, "PBEsol": 69.3, "LDA": 67.6}, {"member": "n = 2 (Hf28Gd4O62)", "note": "The polar phase isn't kept in r²SCAN.", "r²SCAN+rVV10": 69.9, "PBEsol": 70.3, "LDA": 68.7}], "agreement": {"margin": 0.3, "all methods": {"on_each_member's_sign": {"agree": 3, "disagree": 0}, "on_each_pair's_order": {"agree": 2, "disagree": 0, "too_close_to_tell": 1}}, "PBEsol against r²SCAN+rVV10": {"on_each_member's_sign": {"agree": 3, "disagree": 0}, "on_each_pair's_order": {"agree": 2, "disagree": 0, "too_close_to_tell": 1}, "mean_difference": -0.133, "mean_absolute_difference_as_percent_of_the_mean_size": 0.6, "mean_absolute_difference_in_changes_between_members_as_percent_of_their_mean_size": 71.4}, "LDA against r²SCAN+rVV10": {"on_each_member's_sign": {"agree": 3, "disagree": 0}, "on_each_pair's_order": {"agree": 2, "disagree": 0, "too_close_to_tell": 1}, "mean_difference": -1.73, "mean_absolute_difference_as_percent_of_the_mean_size": 2.5, "mean_absolute_difference_in_changes_between_members_as_percent_of_their_mean_size": 64.3}, "r²SCAN against r²SCAN+rVV10": {"on_each_member's_sign": {"agree": 2, "disagree": 0}, "on_each_pair's_order": {"agree": 1, "disagree": 0}, "mean_difference": 2.2, "mean_absolute_difference_as_percent_of_the_mean_size": 3.1, "mean_absolute_difference_in_changes_between_members_as_percent_of_their_mean_size": 42.9}}}]}